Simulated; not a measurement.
{"formula": "CsPdRu2O8", "space_group": "C2/m", "property": "refractive index and optical absorption", "method": {"name": "r²SCAN by independent particles, moved to HSE06's gap, without excitons, local fields, phonons or spin–orbit coupling", "program": "dft", "known_error": "We have no test on magnets, and in our tests on 54 other crystals with direct gaps over 1.2 eV, it missed the refractive index measured below the gap by 3% on average."}, "notes": ["The onsets share the error of HSE06's gap. In our one test on a magnet of a 4d or 5d metal HSE06's gap was about 2 eV wider than the measured one, and in 44 magnetic insulators of 3d metals it missed by 0.7 eV on average.", "The remaining notes are on the crystal's structure and ground state.", "r²SCAN can choose the wrong magnetic order, or give one to a crystal that really has none."], "caution": "Some of these results are doubtful; see the notes after them.", "values": {"refractive_index_at_long_wavelengths": 3.45, "electronic_permittivity": 11.9, "refractive_index_at_589_nm": 2.3, "refractive_index_at_589_nm_by_polarisation": {"along b": 2.72, "at 20° from a": 2.12, "at 33° from c": 2.1}, "birefringence_at_long_wavelengths": 1.18, "birefringence_at_589_nm": 0.615, "abbe_number": null, "onset_of_direct_absorption_at_1_per_μm_eV": 1.17, "onset_above_band_gap_eV": 0.05, "onset_of_direct_absorption_at_10_per_μm_eV": 1.17, "direct_absorption_at_589_nm_per_μm": 47, "efficiency_of_an_ideal_solar_cell_0.5_μm_thick_by_direct_absorption_percent": 31.6}, "structure": {"cell": {"a": 8.215, "b": 5.928, "c": 8.523, "beta": 102.54}, "sites": [["Cs", "2a", 0, 0, 0], ["Pd", "2c", 0, 0, 0.5], ["Ru", "4i", 0.4078, 0, 0.696], ["O", "4i", 0.247, 0, 0.516], ["O", "4i", 0.3265, 0, 0.8664], ["O", "8j", 0.0236, 0.254, 0.6821]], "relaxed_in": "r²SCAN", "starting_structure": "a calculated one from the Alexandria database"}, "ground_state": {"method": "r²SCAN", "program": "dft", "energy_above_hull_meV_per_atom": 87, "magnetic_order": "antiferromagnetic"}, "notes_on_the_results": {"notes": ["Every transition is moved up by 0.95 eV, which makes the least direct gap 1.17 eV, as in HSE06. The band gap in HSE06 is 1.12 eV, and without phonons nothing is absorbed between the two.", "The transition across r²SCAN's least direct gap is weak: its Kane energy 2|p|²/m is 0.20 eV, as a mean over polarisations. No transition at that point up to 3.0 eV higher has a mean Kane energy of 1 eV. But absorption is strong just above that gap, so the transition across the least direct gap doesn't describe the edge.", "The polarisations' onsets lie close together: their spread, from where one reaches 1 per μm to where all do, is 0.04 eV.", "Up to 8 eV, the mean ε₂, smoothed by 0.1 eV, has 5 peaks, of which the lowest in energy and the most prominent are 16 at 1.2 eV, 18 at 1.6 eV, 5.2 at 4.1 eV and 6.5 at 5.1 eV.", "Light of 589 nm lies above the direct gap, so the index there is the real part of a complex one, which we haven't tested and which can change fast with the wavelength. The mean index doesn't rise from 656 nm to 486, where it is 3.26 and 1.38, so it has no Abbe number.", "Sunlight (AM1.5G) offers 43.9 mA/cm² above the band gap of 1.12 eV, of which a film 500 nm thick on a mirror, with no reflection at its front, absorbs 41.7. With only the radiative loss of a perfect absorber with that gap, a film's efficiency would be 31.6%. That is as uncertain as the absorption near the edge.", "The shift exceeds the gap that it corrects, so the strength of the absorption near the edge is uncertain. Where that absorption is strong, the index is uncertain too, even at long wavelengths. In a magnet one shift for all transitions is crude, and those within an ion's own shell, which colour many such crystals, are missing.", "HSE06 can hold up moments and open a false gap in a compound of a 4d or 5d metal that is really a metal, as many ruthenates and molybdates are.", "The remaining notes are on the crystal's structure and ground state.", "Without a U, the gap in r²SCAN of a compound with moments on an open d shell can be several times too narrow.", "The ground state leaves out spin–orbit coupling, which is strong on Ru, and can change or remove the moments, and with them the order and any gap."]}, "run_times": {"this_property": ["HSE06 single point with band energies (24 atoms, 16 k-points, bands at 6 k-points, spin-polarised): 75 s on 16 vCPUs (Intel Xeon).", "r²SCAN single point with independent-particle optics (24 atoms, 100 k-points, 219 bands, k·p interpolation between the k-points, spin-polarised): 2.5 min on 16 vCPUs (Intel Xeon).", "r²SCAN single point with independent-particle optics (24 atoms, 100 k-points, 1 k-point for the optics, 59 empty bands, spin-polarised): 1.9 min on 16 vCPUs (Intel Xeon).", "Together these used 91 vCPU-minutes."]}}